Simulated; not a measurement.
{"formula": "LiBiIn4S8", "space_group": "R3m", "property": "band gap", "method": {"name": "HSE06, without phonons or spin–orbit coupling, but for the values that name the coupling", "program": "dft", "known_error": "In our tests on 27 semiconductors to which it gave under 1 eV, HSE06 missed the measured gap by 0.2 eV on average."}, "notes": ["HSE06's band edges were sought on its k-mesh, at points where the ground state's bands lie at or near their edges, and where its own levels pointed to a narrower gap. So a place that symmetry doesn't fix is usually taken from those bands, and is only rough.", "The change that spin–orbit coupling makes to the gap is from HSE06 made self-consistent with it.", "Coordinates of k are in the reciprocal axes of the conventional cell."], "values": {"band_gap_eV": 0.73, "gap_type": "indirect", "valence_top_at": "near k = (0.19, 0.28, 1.39)", "conduction_bottom_at": "Γ", "least_direct_gap_eV": 1.6, "least_direct_gap_at": "Γ", "band_gap_with_spin_orbit_eV": 0.7, "least_direct_gap_with_spin_orbit_eV": 1.61}, "structure": {"cell": {"a": 7.738, "c": 19.134}, "sites": [["Li", "3a", 0, 0, 0], ["Bi", "3a", 0, 0, 0.368], ["In", "3a", 0, 0, 0.7507], ["In", "9b", 0.1585, 0.8415, 0.209], ["S", "3a", 0, 0, 0.1308], ["S", "3a", 0, 0, 0.6167], ["S", "9b", 0.1606, 0.8394, 0.4662], ["S", "9b", 0.1705, 0.8295, 0.9509]], "relaxed_in": "r²SCAN", "starting_structure": "a calculated one from the Alexandria database"}, "ground_state": {"method": "r²SCAN", "program": "dft", "energy_above_hull_meV_per_atom": 26, "band_gap_eV": 0.37, "band_gap_with_spin_orbit_eV": 0.34, "magnetic_order": "none"}, "run_times": {"this_property": ["HSE06 single point with band energies, 2 runs (14 atoms): 20 s (4×4×4 k-mesh, bands at 1 k-point) and 31 s (16 k-points, bands at 2 k-points) on 16 vCPUs.", "HSE06+SOC single point with band energies (14 atoms, 16 k-points, bands at 2 k-points): 4.8 min on 16 vCPUs (Intel Xeon).", "Together these used 91 vCPU-minutes."]}}